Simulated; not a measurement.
{"formula": "Pt2AuZn7", "space_group": "P3m1", "property": "Mössbauer parameters", "of": {"nucleus": "197Au"}, "method": {"name": "r²SCAN", "program": "dft", "known_error": "Those of linear gold(I) were 11 to 38% too small, and those of square-planar gold(III) up to 1.9 mm/s off, most of all where the measured one is near zero."}, "notes": ["Spin–orbit coupling is left out, which can move the gradients at and beside Pt and Au. In our tests it moved some heavy elements' by next to nothing, and Bi's in Bi₂Se₃ by over half.", "The line was fitted to shifts from −1.47 to +2.45 mm/s, so one outside that range may be further off."], "values": {"sites": {"Au": {"isomer_shift_mm_per_s": null, "quadrupole_splitting_mm_per_s": 1.5, "Vzz_1e21_V_per_m2": 14.1, "asymmetry": 0, "Vzz_axis": "along c (towards a neighbouring Zn)"}}}, "structure": {"cell": {"a": 4.277, "c": 10.272}, "sites": [["Pt", "1a", 0, 0, 0], ["Pt", "1b", "1/3", "2/3", 0.344], ["Au", "1c", "2/3", "1/3", 0.6653], ["Zn", "1a", 0, 0, 0.2411], ["Zn", "1a", 0, 0, 0.4923], ["Zn", "1a", 0, 0, 0.7578], ["Zn", "1b", "1/3", "2/3", 0.0866], ["Zn", "1b", "1/3", "2/3", 0.5971], ["Zn", "1c", "2/3", "1/3", 0.3777], ["Zn", "1c", "2/3", "1/3", 0.9276]], "relaxed_in": "r²SCAN", "starting_structure": "a calculated one from the Alexandria database"}, "ground_state": {"method": "r²SCAN", "program": "dft", "energy_above_hull_meV_per_atom": 89, "magnetic_order": "none"}, "notes_on_the_results": {"notes": ["The parameters are for atoms at rest. Velocities are for the γ ray of 77.3 keV. The splitting has the sign of eQVzz, for the ground level's tabulated quadrupole moment Q of +547 mb (Stone, IAEA, INDC(NDS)-0833, 2021).", "At Au the isomer shift comes out as +4.75 mm/s.", "By Löwdin's projections in the DFT code, Au's d orbitals hold 9.79 electrons, and dxy + dx²−y² − (dxz + dyz)/2 − dz² is −0.02, with z along the axis of Vzz. These counts move charge from anions to cations, so they compare only between sites with like neighbours, and to about 0.03 electron. A positive imbalance makes Vzz more positive, but uneven p orbitals, which aren't counted, often outweigh it.", "The isomer shift is against a source in Pt, from the density at the nucleus by a straight line that is fitted to the measured shifts of 12 sites. It misses those by nearly a fifth of their range, so the shift isn't given as a value."]}, "run_times": {"this_property": ["r²SCAN single point with electric field gradients (10 atoms, 2,888 k-points): 2.8 min on 4 vCPUs (Intel Xeon).", "r²SCAN single point with electric field gradients on a coarser k-mesh as a check (10 atoms, 1,125 k-points): 36 s on 4 vCPUs (Intel Xeon).", "r²SCAN single point (10 atoms, 576 k-points): 68 s on 4 vCPUs (Intel Xeon).", "Together these used 18 vCPU-minutes."]}}